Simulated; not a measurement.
{"material": "amorphous Si₅₈Y₃₇Al₅ oxynitride with 15% N", "nominal_atomic_percent": {"Al": 1.88, "N": 9.37, "O": 53.11, "Si": 21.76, "Y": 13.88}, "how_its_cells_were_made": "The learned potential PET-MAD-S 1.6 cooled 6 melts of about 98 atoms (starting temperature 3700 to 4300 K) at 82 to 94 K/ps, with its pressure corrected to DFT's, to 45% of their starting temperature, and then to 300 K in a few ps. VASP, in r²SCAN+rVV10 without spin, then relaxed each glass's atoms and volume at 0 K. Springs kept the hot anions from pairing. So fast a quench leaves more disorder than a real glass has, and the composition may really crystallise or unmix.", "cell": "Number 3 of 6. One cell's values scatter about the glass's.", "atoms_in_the_cell": {"Al": 1, "N": 9, "O": 53, "Si": 22, "Y": 14}, "structure": {"method": "A learned potential's quench, last relaxed in r²SCAN+rVV10 by our DFT code.", "cubic_cell_side_angstrom": 10.88, "positions_angstrom": {"Al": [[9.73, 1.47, 8.71]], "N": [[8.64, 2.67, 9.76], [1.27, 5.46, 6.71], [1.47, 2.14, 2.82], [4.34, 4.02, 10.22], [1.65, 5.09, 9.39], [9.79, 8.14, 9.65], [3.43, 10.01, 0.89], [4.93, 9.46, 3.44], [7.28, 7.71, 5.57]], "O": [[3.85, 9.64, 8.74], [0.52, 6.78, 0.43], [2.17, 7.96, 2.2], [0.95, 9.34, 0.28], [7.8, 6.62, 0.92], [5.19, 7.86, 1.34], [5.96, 2.93, 3.23], [7.3, 3.93, 1.13], [4.71, 7.21, 5.5], [5.28, 5.26, 2.11], [5.13, 10.66, 5.77], [9.4, 1.26, 7.01], [9.53, 9.2, 5.45], [4.83, 2.52, 5.91], [5.65, 7.63, 7.93], [8.82, 2.98, 4.87], [3.74, 2.23, 1.38], [3.79, 5.63, 7.81], [1.71, 0.73, 7.47], [6.83, 4.7, 9.21], [0.39, 0.61, 4.67], [10.77, 4.71, 4.46], [3.09, 6.11, 0.55], [6.39, 5.38, 6.5], [1.31, 10.26, 2.7], [7.16, 1.21, 5.76], [1.29, 8.5, 7.78], [1.91, 3.84, 0.72], [2.64, 4.33, 4.62], [8.58, 0.17, 3.35], [8.56, 1.59, 1.24], [3.9, 1.28, 9.86], [3.17, 0.63, 4.18], [9.47, 6.77, 6.69], [5.85, 1.33, 7.98], [0.87, 2.89, 6.0], [10.2, 10.7, 9.02], [9.64, 8.52, 1.44], [8.06, 3.51, 7.21], [10.16, 3.97, 1.91], [9.63, 6.42, 2.97], [7.84, 10.19, 9.96], [0.28, 2.54, 8.61], [1.3, 5.6, 2.56], [8.36, 9.12, 7.66], [1.25, 1.48, 0.12], [2.72, 3.25, 7.74], [6.02, 10.32, 1.0], [6.14, 1.98, 10.83], [7.62, 8.36, 2.89], [9.55, 5.0, 9.01], [7.28, 5.28, 3.58], [2.8, 9.37, 5.51]], "Si": [[4.54, 2.43, 10.79], [1.83, 6.6, 1.44], [2.84, 4.73, 10.55], [3.97, 10.11, 4.67], [2.05, 9.44, 1.54], [1.59, 0.68, 3.62], [5.63, 1.22, 6.41], [6.5, 4.26, 2.57], [8.4, 2.2, 6.2], [6.01, 6.99, 6.5], [8.6, 7.35, 2.08], [10.67, 5.15, 2.89], [2.06, 2.26, 1.26], [1.25, 4.41, 5.41], [10.63, 8.21, 0.16], [7.66, 2.54, 0.31], [4.82, 9.44, 1.68], [8.25, 4.07, 8.81], [9.04, 9.51, 9.09], [2.34, 4.9, 7.86], [8.7, 8.15, 6.37], [1.4, 2.3, 7.41]], "Y": [[9.83, 1.95, 3.19], [5.56, 10.63, 9.58], [8.1, 10.3, 1.36], [5.67, 7.14, 3.47], [8.37, 5.24, 5.43], [5.87, 6.02, 0.11], [0.09, 6.67, 8.3], [5.19, 3.94, 7.79], [0.63, 9.99, 6.29], [10.81, 3.81, 10.47], [2.18, 10.7, 9.6], [3.46, 8.03, 7.3], [7.37, 9.94, 4.61], [3.89, 2.83, 3.84]]}}, "density": {"method": "The volume that VASP's r²SCAN+rVV10 gave after the learned potential's quench.", "known_error": "It was 4% from the measured density (root mean square) in 45 oxide glasses and dense films.", "g_per_cm3": 3.69}, "thermal_conductivity": {"method": "Calculated by the harmonic theory of Allen and Feldman, in r²SCAN+rVV10 without spin, by our plane-wave PAW DFT code. That relaxed the cell's atoms again at its volume, to 0.003 eV/Å, and found its force constants by perturbation theory, at 500 eV and Γ. They were interpolated to 4×4×4 wavevectors, with the long-ranged forces of the Born charges. A mode's diffusivity sums its couplings to the others by the heat flux, and we gave that sum's delta function a Gaussian's standard deviation of 1.4 meV, which is four spacings of the lower half of the modes. The modes have Bose–Einstein statistics, and the structure is frozen at every temperature. Anharmonicity, the long free paths of sound waves, any electrons' heat and a film's interfaces are left out.", "known_error": "It usually reads low, and it failed its check on films. For about 55 bulk oxide glasses at room temperature, it gave a median 0.8 of the measured value, and 0.65 to 1.1 for eight in ten. About a quarter of those were measured as diffusivities, which we multiplied by our own heat capacities. For 19 oxide and nitride films the median was 0.8 too, but that range was 0.5 to 1.6, and it predicted the changes between one laboratory's films no better than assuming none. In–Zn and In–Ga–Zn oxides read 0.45 to 0.75, and no oxide of Hf or Zr could be checked. Other temperatures are nearly unchecked, and the cold values can be much lower still, as Si₃N₄'s was at 100 K.", "at_300_k_w_per_m_k": 0.767, "along_x_y_and_z_at_300_k_w_per_m_k": [0.743, 0.763, 0.794], "by_temperature_w_per_m_k": {"100 K": 0.397, "150 K": 0.542, "200 K": 0.642, "250 K": 0.713, "300 K": 0.767, "400 K": 0.838, "500 K": 0.882, "600 K": 0.91}}, "dielectric_response": {"method": "Perturbation theory in r²SCAN+rVV10 by our DFT code, on a shifted 2×2×2 mesh, with the ions' part from the harmonic modes at Γ. One soft mode can dominate that part in a cell.", "known_error": "These weren't themselves checked against measurements. In 356 oxide cells both constants were a median 2% above those of a method in VASP, whose static constant erred by about 25% against measured oxides. That one was 1.6 to 1.8 times too high for five of nine films with much La or Zr, and only 0.4 to 0.6 of the four highest measured constants, those of Nb₂O₅, SrTa₂O₆, LaLuO₃ and a bismuth borate.", "electronic_dielectric_constant": 3.16, "static_dielectric_constant": 10.0, "mean_born_charges_e": {"Al": 2.69, "N": -2.24, "O": -1.96, "Si": 3.15, "Y": 3.71}}, "run_times": ["r²SCAN+rVV10 relaxation, perturbation theory with a field and Allen–Feldman sums in our DFT code (99 atoms): 401 s on 16 vCPUs (AMD EPYC)."]}